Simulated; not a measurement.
{"formula": "Cs2Rb2Sb2O5", "space_group": "Cm", "property": "effective masses", "method": {"name": "r²SCAN+rVV10 without spin–orbit coupling or phonons, as the bare bands' conductivity masses, averaged over each edge's carriers at 300 K", "program": "The DFT code and BoltzTraP2 26.3.1", "known_error": "We have no test on bands as narrow as its holes', whose masses depend strongly on the functional, and whose real carriers often hop as small polarons, while in our tests the electrons' masses of 12 semiconductors were 8% off HSE06's."}, "notes": ["A carrier's mass is the harmonic mean over directions.", "The distance to the next band is the least at one k-point, among the states within 0.1 eV of the edge.", "The remaining notes are on the crystal's structure and ground state.", "The gap in r²SCAN+rVV10 is typically 20 to 30% too narrow, by our tests."], "values": {"electron_mass_mₑ": 1.6, "electron_masses_by_direction_mₑ": {"at 5° from [101]": 1.4, "along b": 1.4, "at 20° from [10−1]": 2.3}, "electron_density_of_states_mass_mₑ": 3.4, "effective_density_of_conduction_states_at_300_K_per_cm3": 1.6e+20, "conduction_bottom_at": "Γ", "distance_to_the_next_conduction_band_eV": 0.09, "hole_mass_mₑ": 3.9, "hole_masses_by_direction_mₑ": {"at 16° from a": 2.5, "along b": 5.1, "at 16° from the normal to the ab plane": 5.8}, "hole_density_of_states_mass_mₑ": 3.7, "effective_density_of_valence_states_at_300_K_per_cm3": 1.8e+20, "valence_top_at": "Γ", "distance_to_the_next_valence_band_eV": 0.38}, "structure": {"cell": {"a": 10.288, "b": 6.754, "c": 7.919, "beta": 98.64}, "sites": [["Cs", "2a", 0, 0, 0], ["Cs", "2a", 0.3271, 0, 0.3535], ["Rb", "2a", -0.0003, 0, 0.5105], ["Rb", "2a", 0.6593, 0, 0.6508], ["Sb", "2a", 0.3585, 0, 0.8433], ["Sb", "2a", 0.6574, 0, 0.1919], ["O", "2a", 0.5468, 0, 0.9611], ["O", "4b", 0.0834, 0.2827, 0.2993], ["O", "4b", 0.3773, 0.2193, 0.6962]], "relaxed_in": "r²SCAN+rVV10", "starting_structure": "a calculated one from the Open Quantum Materials Database"}, "ground_state": {"method": "r²SCAN+rVV10", "program": "dft", "energy_above_hull_meV_per_atom": 14, "magnetic_order": "none"}, "run_times": {"this_property": ["r²SCAN+rVV10 single point with band energies, 5 runs (11 atoms, 36 k-points): from 10 s (bands at 57 k-points) to 26 s (bands at 269 k-points) on 16 vCPUs, summing to 93 s.", "r²SCAN+rVV10 single point with band energies (11 atoms, 36 k-points, bands at 18 k-points): 10 s on 4 vCPUs (AMD EPYC).", "BoltzTraP2, band interpolation and Boltzmann transport (11 atoms, 4 bands, 600 irreducible k-points): 23 s on 4 vCPUs (AMD EPYC).", "Together these used 27 vCPU-minutes."]}}